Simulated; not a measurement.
{"film": "HfSi", "face": "HfSi(210)", "precursor": "HfI4", "co_reactants": ["SiH2Cl2"], "about": "A calculated cycle of thermal atomic layer deposition (ALD), in growth on one face of the film itself, so it says nothing of nucleation on another material. Its values are calculated, and use a measurement only where they say so. The precursor and the process may never have been tried, and volatility wasn't calculated. * marks an adsorbed species, (g) a gas and (s) a solid. Formulas show which atoms are joined, and no multiple bonds.", "caveat": "In rev-vdW-DF2's tests of this slab with Cl, CO and an adatom, a finer k-mesh than the energies' moved an energy of adsorption by up to 0.004 eV (0.2%), a wider cell (where the site was the same) by 0.009 eV (0.5%), and more held layers by 0.07 eV (4.1%), where the percentages are of those energies' mean size.", "series": ["Thermal ALD on HfSi(210) with SiH2Cl2, in which the metal's precursor changes", "Thermal ALD on HfSi(210) from HfI4, in which the co-reactant changes", "Thermal ALD from HfI4 and SiH2Cl2, in which the film or its face changes"], "conditions": "HfI4 at 10 Pa for 2 s, then SiH2Cl2 at 100 Pa for 10 s, each followed by 5 s in vacuum.", "method": {"slab": "The slab was cut from the crystal at rev-vdW-DF2's lattice (a = 6.878, b = 3.778, c = 5.234 Å), and is 6.0 Å thick, with its lowest 42% of atoms held and Si outermost. In rev-vdW-DF2 it had the lowest surface energy of 39 endings of 9 low-index faces that aren't polar, each in its smallest cell, at chemical potentials midway between those of the film's equilibria with its two neighbouring solids.", "dft": "Plane-wave PAW DFT in our DFT code. Each adsorbed fragment and each step was calculated alone on a slab about 11 to 14 Å wide. Learned potentials proposed poses and paths, and rev-vdW-DF2 gave the structures and the adsorbates' harmonic vibrations. r²SCAN+rVV10, optB88-vdW and RPBE are single points on those. optB88-vdW is close kin to rev-vdW-DF2, so their agreement shows little. RPBE has no dispersion, and can leave a molecule unbound on those structures, which acts as a false barrier to its landing, so its kinetics means little for bulky precursors.", "network": "The steps were listed by rule: the loss of each ligand, the scissions of small fragments, chosen transfers of H and of ligands, and the ways to volatile products. A step outside that list may be faster. A metal complex or silane that any of our cycles doses is taken only in the pose in which it lands, even where a step makes it on the face. Some have a form that is lower by 0.2 to about 2 eV, so such a step can be far too slow.", "rates": "Harmonic transition-state theory, on the adsorbates' own modes less a saddle's lowest, with those under 50 cm⁻¹ raised to that, and ideal gases with their full entropy. There's no tunnelling, and equivalent paths count once. Diffusion and a molecule's landing in its adsorbed state are assumed to have no barrier. An atom joins or leaves a solid, with no barrier, as a bare adatom. On a flat face a lone one usually lies well above the solid, so the last ligand may leave more easily at a real step or island. A metal atom can also do so with one of the face's O, as at a kink, and in a further run with one halogen. Either can give etching, which may or may not be real. Where DFT's layers of a compound film's own elements, or of Al or Zn, gather into islands, atoms also pass straight between those and the solids, which can speed etching as well as growth, though a step's values are a lone adatom's. Other atoms first have to leave theirs.", "simulation": "Our own mean-field rate equations, with 15 sites a nm² and nothing fitted to measurements, ran from the clean face for up to 100 cycles. Residues can go on building up for thousands, so even a growth that isn't marked as still changing may later fall, or stop. By-products never return, one with a metal, Si or B but no C or H leaves no faster than its vapour pressure in that functional allows (where it isn't also a reactant, and the calculated solids and 100 Pa of O2 can make it up; RPBE's is often many powers of ten above the others', and can give false etching), and the face keeps its structure. In a cycle, residues stay on top and block the face, and a solid that their chemical potentials favour is only noted. The precursor was also run by itself, on the steps that all its cycles on this face share, and once more with its metal's carbides, nitrides, oxides and phosphides free to grow and one atomic layer of the film within reach. Any carbon of its own can also become graphite, with no barrier, in a third such run, and in no other. In those three its own O, and its N except on a nitride, are crowded as its other fragments are. No other solid has a surface of its own, so the model can miss the growth of an oxide that ends a real window. The cycles ended sooner only where they repeated exactly, or were very slow to integrate. Any others are marked as still changing if their deposit varied by over 5% plus 0.005 atoms a nm² in the last 30, unless they swing. A swing's mean can depend on the time steps. The metal and each calculated compound of the film's two elements can grow, with no barrier to nucleation or to mixing, though a bare metal atom reaches a compound only through its pure solid, and one atomic layer of the earlier film can react in each cycle, or in the whole of a reactant's run by itself. Many windows rest on that depth. Si or B that nothing takes up stays adsorbed, so its dose limits itself by assumption. Bare foreign adatoms that are under 1e-20 a site name no solid, unless the face also holds islands of them, or bare carbon chains.", "crowding": "A fragment's binding weakens as in DFT's layers of it, or of one with the same two or more atoms other than H, and steeply beyond the densest, which a small cell can make too sharp for a large ligand. Any other, and NH3, is raised by the layer's spreading pressure times its van der Waals footprint, and if it's volatile by at most its binding. Any attraction in DFT's layers is left out, unless single atoms gather into islands. A gas with a calculated vapour pressure counts as volatile above 1e-4 Pa, a sharp switch that can itself start or stop the growth. Only this cycle's own layers lend their curves, so another cycle on this face may crowd the same fragment differently. A molecule that may lie on top of the layer takes almost no room, so one that evaporates slowly can pile up past a layer. A metal complex's saddle is raised as its reactants are, and any other by the mean of its two sides. There are no hydrogen bonds between unlike species, so NH3 and H2O are hindered too much. In 5678 of our rev-vdW-DF2 calculations of a fragment or a saddle in a layer of another, made after this rule was chosen, the mean rise was 0.52 eV, and 0.80 eV by this rule, whose mean error was 0.50 eV (77% of the rises' mean size). 40% of those layers were of O, CO, Cl or F, and 75% on pure metals. A full layer can jam, since a step's products need their whole size in it, which can give a false lack of growth. Growth can be very sensitive to those sizes: making one residue 7% smaller cut one cycle's a hundredfold, and giving fragments that differ only in H their own sizes, in place of one, moved some onsets by over 200 K, in several functionals alike. The model also assumes that H crowds only H, that bare metal atoms crowd only each other, that a co-reactant's own O, N, halogen, Si, B, Al or Zn species crowd only each other (but for O beside a halide or oxide precursor), and that all the rest crowd each other. In DFT's layers those groups do crowd each other. The assumption stands in for a real layer's defects and for reactions on top of it, so the groups' amounts can add up to more than a real face holds. One further run has a single group."}, "checks_against_measurements": ["This model missed our pass mark against published processes (70% of each outcome right, and temperatures within 50 K, better than guessing their median and 75% in order). So did an earlier version, whose cases guided its changes. It ran at its own doses, on flat faces, and is fitted to no case, but wasn't built blind to any. Growth counted, self-limited or not, at any temperature that the paper tried, unless one foreign solid stayed favoured. The figures are rev-vdW-DF2's. Its new cases are too few for a pass. Of 6 processes that grew the metal, it grew it in 3, but all of those are just old cases with one more dose. In 6 that grew an oxide or a nitride, it grew no metal, but nothing else either. For 7 precursors, its temperatures of decomposition were a mean 219 K from the published ones (42% of the absolute temperature; +162 K with its sign), or 120 K (23%; +40 K) if their carbon can become graphite, against 85 K for guessing their median. Many of the published ones are only upper bounds, and one is disputed. On the old cases, which are no test of the changes, it grew the metal in 19 of the 24 that did (RPBE in 4, and rev-vdW-DF2 in 2 if every adsorbate crowds every other), and wrongly in 3 of the 11 that didn't. It was off by 78 K (16%; +58 K) in 18 lowest reported temperatures of growth, against 47 K for guessing, and by 267 K (50%; +255 K) in 8 of decomposition, or 126 K (24%; +37 K) with graphite, against 86 K. Temperatures outside 50 to 650 °C count as those ends, and without graphite 9 of the 15 precursors didn't decompose below 650 °C. Most of the processes that grew the metal burn the ligands of Ru, Rh or Ir, and none confirms the model's growth from a chloride, or of a silicide or an aluminide.", "The model also missed our pass mark on published processes for Co, Cu, Ni, Pt, W and four nitrides, with no silicide or aluminide among them. They were listed beforehand, but the model was then changed after runs on closely related cycles, and a few weren't calculated. In rev-vdW-DF2 it grew the metal in 13 of 15 that did (7 if every adsorbate crowds every other, and 4 in RPBE), though two of those were only a Cu precursor's own decomposition. The count stayed at 13 until more of nitrogen's steps were added, which made it 14, but that came after these results had been seen, so the gain is no test. It grew the metal in just 2 of 12 more that had been set aside as poorer tests. It grew a conducting nitride in 2 of 10 that did, and only from 450 °C. Of 28 that gave an oxide, another nitride or nothing, it wrongly grew the conductor in 11 (4 with that crowding), and nothing in 14. With O₂ or O₃ as the only co-reactant, all 12 processes of Co, Cu, Ni and W really gave oxides, but it gave the metal in 7. It was off by a mean 122 K (23% of the absolute temperature; +89 K with its sign) in 11 lowest reported temperatures of growth, most of all on the nitrides, against 79 K for guessing their median. In 11 temperatures of decomposition, many only bounds and none on Cu or Ni, it was off by 264 K (51%; +264 K), or 135 K (26%; +84 K) with graphite, against 66 K. Those figures count as 650 °C the 2 that didn't grow below that, and the 7 that didn't decompose (1 with graphite).", "Against the tabulated enthalpies of 26 whole reactions of 12 precursors (halides, carbonyls and RuO₄), for each molecule of precursor, the mean absolute error was 1.57 eV (47% of the mean size) in rev-vdW-DF2, 1.59 (47%) in r²SCAN+rVV10, 1.94 (57%) in optB88-vdW and 1.76 (52%) in RPBE. Every one was too far uphill in every method, so the methods' spread doesn't show this error. VASP repeated three of them in all but RPBE, and was a further 0.05 to 0.36 eV uphill (2% to 13% of the error). In rev-vdW-DF2, 93 differences between them of over 0.3 eV (5.1 on average) were 15% off, and 95% had the right sign. So rev-vdW-DF2 missed our pass mark (0.5 eV and 15%). For 3 that burn two precursors' ligands, the mean absolute error was 5.53 eV (8.9% of the mean size) in rev-vdW-DF2, 4.46 (7.1%) in r²SCAN+rVV10, 5.67 (9.1%) in optB88-vdW and 4.88 (7.8%) in RPBE. So rev-vdW-DF2 missed our pass mark (the same).", "Against 15 barriers of small molecules on Ru, Rh, Ir and NiAl, derived from measurements (three are those of functionals that match molecular beams, one of them RPBE), the mean absolute error was 0.41 eV (46% of the mean size) in rev-vdW-DF2, 0.50 (55%) in r²SCAN+rVV10, 0.35 (39%) in optB88-vdW and 0.16 (18%) in RPBE. On average rev-vdW-DF2 put the 7 from the gas 0.56 eV (77%) too low, the 5 splittings on the surface 0.29 eV (31%) too low and the 3 recombinations 0.28 eV (22%) too high. In rev-vdW-DF2, 29 differences between them of over 0.2 eV (0.87 on average) were 58% off, and 86% had the right sign. So rev-vdW-DF2 missed our pass mark (0.2 eV and 25%, with differences under 50% off and 85% right in sign). RPBE met it. Trends between faces are barely tested. No measured case had a halogen, a precursor or a large ligand, or was on Mo or a silicide.", "Against 9 binding energies of H, O and small molecules on Ru, Rh and Ir, derived from measurements, the mean absolute error was 0.33 eV (29% of the mean size) in rev-vdW-DF2, 0.49 (43%) in r²SCAN+rVV10, 0.33 (29%) in optB88-vdW and 0.29 (25%) in RPBE. In rev-vdW-DF2, all of them were too strong. RPBE's error is mostly that of NH₃ and two alkanes, which it binds too weakly or not at all. In rev-vdW-DF2, 7 differences between them of over 0.2 eV (0.61 on average) were 25% off, and 100% had the right sign. So rev-vdW-DF2 missed our pass mark (0.2 eV and 25%, with differences under 50% off and 85% right in sign). Trends between faces are barely tested. No measured case had a halogen, a precursor or a large ligand, or was on Mo or a compound."], "this_network": {"fragments": 48, "steps": {"with a saddle": 56, "with no saddle on their lowest proposed path": 3, "with an estimated top": 5, "dropped, since a fragment of theirs falls apart by itself": 3, "left out for want of a value": 1}, "layers": 8, "left_out": ["SiCl* + H* → HCl* + Si*"]}, "how_steps_are_given": "Each functional's list is the reaction energy and the barrier (electronic, in eV), and log10 of the rate constant per second at 200, 300 and 400 °C. All are for the bare face, and count from reactants that lie apart, so crowding changes them. A rate is the constant times each reactant's coverage, and a landing's is for one site at its dose's pressure. The bonds and the prefactor are rev-vdW-DF2's, and the prefactor goes with the electronic barrier at 300 °C. The lists of fastest steps rank only scissions, chosen transfers and desorption, and not additions or most other reverse steps, which may be faster.", "cycle": {"simulation": "rev-vdW-DF2's at 525 °C", "outcome": "self-limited growth, off the film's composition", "its last cycle's balance for each Hf atom, to two figures, without traces but with side reactions, which an endless supply of gas can make huge": "HfI4(g) + 8.3 SiH2Cl2(g) → 0.99 HfSi2(s) + 0.21 SiHCl3(g) + 4.6 SiCl2(g) + 1.6 SiI2(g) + 4.8 H2(g) + 0.098 I2(g) + 6.9 HCl(g) + 0.62 I(g)", "route": "One closed route along that cycle's net flows, for one unit of HfSi2. Others run beside it, so its net reaction needn't be the balance.", "net": {"reaction": "HfI4(g) + 4 SiH2Cl2(g) → HfSi2(s) + 2 SiI2(g) + 8 HCl(g)", "electronic energy, and free energy at 200, 300 and 400 °C with each gas at 1 bar, in eV": {"rev-vdW-DF2": [9.02, 5.71, 5.07, 4.42], "r²SCAN+rVV10": [10.2, 6.89, 6.25, 5.6], "optB88-vdW": [9.76, 6.44, 5.8, 5.16], "RPBE": [9.01, 5.7, 5.06, 4.41]}, "agreement": "The functionals agree on the sign at 300 °C, where they differ by up to 1.19 eV, or 21% of its mean size."}, "doses": [{"dose": "HfI4", "sum": "HfI4(g) + 2 Si* + 3 I* → HfI3* + 2 SiI2(g)", "steps": [{"step": "HfI4(g) → HfI4*", "rev-vdW-DF2": [-3.42, 0.0, 3.5, 3.4, 3.4], "r²SCAN+rVV10": [-3.56, 0.0, 3.5, 3.4, 3.4], "optB88-vdW": [-3.4, 0.0, 3.5, 3.4, 3.4], "RPBE": [-1.46, 0.0, 3.5, 3.4, 3.4]}, {"step": "HfI4* → HfI3* + I*", "rev-vdW-DF2": [0.05, 0.17, 10.5, 10.8, 11.0], "r²SCAN+rVV10": [0.03, 0.18, 10.3, 10.7, 10.9], "optB88-vdW": [0.04, 0.19, 10.2, 10.6, 10.8], "RPBE": [-0.16, 0.22, 9.9, 10.3, 10.6], "bonds_at_the_saddle": "Hf–I 3.47 Å", "log10_prefactor": 12.3}, {"step": "Si* + I* → SiI*", "times": "2", "rev-vdW-DF2": [0.34, 0.44, 7.6, 8.4, 9.0], "r²SCAN+rVV10": [0.46, 0.54, 6.5, 7.5, 8.2], "optB88-vdW": [0.33, 0.45, 7.5, 8.3, 8.9], "RPBE": [0.41, 0.52, 6.8, 7.7, 8.4], "bonds_at_the_saddle": "Si–I 3.13 Å", "log10_prefactor": 12.3}, {"step": "SiI* + I* → SiI2*", "times": "2", "rev-vdW-DF2": [0.08, 0.22, 10.5, 10.9, 11.2], "r²SCAN+rVV10": [0.08, 0.28, 9.9, 10.4, 10.7], "optB88-vdW": [0.12, 0.25, 10.2, 10.7, 11.0], "RPBE": [0.14, 0.35, 9.1, 9.8, 10.2], "bonds_at_the_saddle": "I–Si 3.33 Å", "log10_prefactor": 12.8}, {"step": "SiI2* → SiI2(g)", "times": "2", "rev-vdW-DF2": [3.2, 3.2, -16.2, -10.4, -6.4], "r²SCAN+rVV10": [3.43, 3.43, -18.7, -12.5, -8.2], "optB88-vdW": [3.18, 3.18, -16.0, -10.3, -6.3], "RPBE": [2.14, 2.14, -4.9, -1.1, 1.5], "log10_prefactor": 17.7}]}, {"dose": "SiH2Cl2", "sum": "HfI3* + 4 SiH2Cl2(g) → HfSi2(s) + 8 HCl(g) + 2 Si* + 3 I*", "steps": [{"step": "SiH2Cl2(g) → SiH2Cl2*", "times": "4", "rev-vdW-DF2": [-1.74, 0.0, 4.9, 4.9, 4.8], "r²SCAN+rVV10": [-1.76, 0.0, 4.9, 4.9, 4.8], "optB88-vdW": [-1.7, 0.0, 4.9, 4.9, 4.8], "RPBE": [-0.65, 0.0, 4.9, 4.9, 4.8]}, {"step": "HfI3* → HfI2* + I*", "rev-vdW-DF2": [0.57, 0.57, 6.9, 7.8, 8.5], "r²SCAN+rVV10": [0.65, 0.65, 6.0, 7.1, 7.9], "optB88-vdW": [0.53, 0.53, 7.1, 8.0, 8.6], "RPBE": [0.38, 0.45, 7.5, 8.4, 9.0], "bonds_at_the_saddle": "Hf–I 4.19 Å", "log10_prefactor": 12.8}, {"step": "SiH2Cl2* → SiH2Cl* + Cl*, with no saddle by assumption", "times": "4", "note": "Many starts of SiH2Cl2* fell apart as they relaxed on the learned potential PET-MAD, so the simulation lets it split and rejoin with no saddle, beside any path that has one. DFT didn't test that.", "reaction_energy_eV": {"rev-vdW-DF2": -0.52, "r²SCAN+rVV10": -0.52, "optB88-vdW": -0.59, "RPBE": -0.63}}, {"step": "HfI2* → HfI* + I*", "rev-vdW-DF2": [1.01, 1.01, 2.4, 4.3, 5.5], "r²SCAN+rVV10": [1.16, 1.16, 0.8, 3.0, 4.5], "optB88-vdW": [0.98, 0.98, 2.7, 4.4, 5.6], "RPBE": [0.95, 0.96, 2.2, 4.0, 5.2], "bonds_at_the_saddle": "Hf–I 4.23 Å", "log10_prefactor": 13.2}, {"step": "SiH2Cl* → SiHCl* + H*", "times": "4", "rev-vdW-DF2": [0.04, 0.31, 10.2, 10.8, 11.1], "r²SCAN+rVV10": [0.04, 0.3, 10.4, 10.9, 11.2], "optB88-vdW": [0.07, 0.37, 9.6, 10.2, 10.7], "RPBE": [0.07, 0.32, 10.2, 10.7, 11.1], "bonds_at_the_saddle": "Si–H 2.02 Å", "log10_prefactor": 13.5}, {"step": "SiHCl* → SiCl* + H*", "times": "4", "rev-vdW-DF2": [0.19, 0.45, 9.0, 9.8, 10.3], "r²SCAN+rVV10": [0.3, 0.59, 7.6, 8.6, 9.3], "optB88-vdW": [0.22, 0.48, 8.7, 9.5, 10.0], "RPBE": [0.3, 0.53, 8.2, 9.0, 9.7], "bonds_at_the_saddle": "Si–H 2.13 Å", "log10_prefactor": 13.7}, {"step": "SiCl* → Cl* + Si*", "times": "4", "rev-vdW-DF2": [-0.46, 0.15, 11.3, 11.6, 11.8], "r²SCAN+rVV10": [-0.58, 0.17, 11.1, 11.4, 11.6], "optB88-vdW": [-0.44, 0.18, 11.0, 11.3, 11.5], "RPBE": [-0.55, 0.18, 10.9, 11.3, 11.5], "bonds_at_the_saddle": "Si–Cl 2.59 Å", "log10_prefactor": 12.9}, {"step": "HfI* → Hf* + I*", "rev-vdW-DF2": [0.97, 0.97, 2.8, 4.7, 6.0], "r²SCAN+rVV10": [1.16, 1.16, 0.8, 3.0, 4.6], "optB88-vdW": [0.95, 0.95, 3.0, 4.9, 6.1], "RPBE": [0.98, 0.98, 2.7, 4.4, 5.6], "bonds_at_the_saddle": "Hf–I 4.19 Å", "log10_prefactor": 13.2}, {"step": "Cl* + H* → HCl(g)", "times": "8", "note": "No minimum was found for HCl*, whose pieces stand for it.", "rev-vdW-DF2": [1.99, 1.99, -5.9, -2.2, 0.3], "r²SCAN+rVV10": [2.1, 2.1, -7.0, -3.1, -0.4], "optB88-vdW": [2.07, 2.07, -6.7, -2.9, -0.2], "RPBE": [1.53, 1.53, -0.9, 1.9, 3.8], "log10_prefactor": 15.3}, {"step": "Hf* → Hf(s)", "reaction_energy_eV": {"rev-vdW-DF2": -1.46, "r²SCAN+rVV10": -1.71, "optB88-vdW": -1.49, "RPBE": -1.51}}, {"step": "1/2 Hf(s) + Si* → 1/2 HfSi2(s)", "times": "2", "reaction_energy_eV": {"rev-vdW-DF2": -0.97, "r²SCAN+rVV10": -1.07, "optB88-vdW": -0.96, "RPBE": -0.96}}]}]}, "competing_reactions": {"fastest_steps_of_each_reactant_and_ligand": {"HfI4*": [{"step": "HfI4* → HfI3* + I*", "values": "as above"}, {"step": "HfI4* + Si* → HfI3* + SiI*", "rev-vdW-DF2": [0.39, 0.48, 7.0, 7.9, 8.6], "r²SCAN+rVV10": [0.49, 0.64, 5.4, 6.6, 7.4], "optB88-vdW": [0.38, 0.54, 6.4, 7.5, 8.2], "RPBE": [0.25, 0.69, 4.8, 6.1, 7.0], "bonds_at_the_saddle": "Hf–I 3.62 Å, I–Si 3.22 Å", "log10_prefactor": 12.2}, {"step": "HfI4* + SiH3* → HfI3* + SiH3I*", "rev-vdW-DF2": [0.25, 0.61, 5.7, 6.9, 7.7], "r²SCAN+rVV10": [0.26, 0.69, 4.8, 6.2, 7.1], "optB88-vdW": [0.3, 0.54, 6.4, 7.5, 8.2], "RPBE": [0.14, 0.68, 5.0, 6.3, 7.3], "bonds_at_the_saddle": "Hf–I 4.01 Å, I–Si 3.02 Å", "log10_prefactor": 12.3}, {"step": "HfI4* → HfI4(g)", "rev-vdW-DF2": [3.42, 3.42, -17.8, -11.7, -7.4], "r²SCAN+rVV10": [3.56, 3.56, -19.3, -12.9, -8.5], "optB88-vdW": [3.4, 3.4, -17.6, -11.5, -7.2], "RPBE": [1.46, 1.46, 3.1, 5.6, 7.3], "log10_prefactor": 18.4}], "SiH2Cl2*": [{"step": "SiH2Cl2* → SiH2Cl* + Cl*, with no saddle by assumption", "values": "as above"}, {"step": "SiH2Cl2* → SiHCl2* + H*", "rev-vdW-DF2": [-0.18, 0.2, 11.5, 11.8, 12.0], "r²SCAN+rVV10": [-0.14, 0.21, 11.4, 11.7, 11.9], "optB88-vdW": [-0.2, 0.22, 11.3, 11.6, 11.9], "RPBE": [-0.15, 0.23, 11.2, 11.6, 11.8], "bonds_at_the_saddle": "Si–H 1.95 Å", "log10_prefactor": 13.6}, {"step": "SiH2Cl2* → SiH2Cl* + Cl*", "rev-vdW-DF2": [-0.52, 0.19, 10.7, 11.0, 11.2], "r²SCAN+rVV10": [-0.52, 0.16, 11.0, 11.3, 11.5], "optB88-vdW": [-0.59, 0.23, 10.3, 10.7, 10.9], "RPBE": [-0.63, 0.09, 11.8, 11.9, 12.0], "bonds_at_the_saddle": "Cl–Si 2.64 Å", "log10_prefactor": 12.7}, {"step": "SiH2Cl2* → SiH2Cl2(g)", "rev-vdW-DF2": [1.74, 1.74, -1.2, 1.9, 4.0], "r²SCAN+rVV10": [1.76, 1.76, -1.4, 1.7, 3.9], "optB88-vdW": [1.7, 1.7, -0.8, 2.2, 4.3], "RPBE": [0.65, 0.65, 10.4, 11.5, 12.2], "log10_prefactor": 17.2}]}, "the_precursor_alone": {"about": "One dose and purge of the precursor on the clean face at 400 °C, in rev-vdW-DF2's simulation.", "gases_given_off_less_taken_up_per_nm2": {"HfI4(g)": -1.5}, "left_on_each_nm2": {"I*": 0.98, "HfI3*": 0.98, "HfI4*": 0.55, "Si*": 0.06}, "one_of_its_routes": "HfI4(g) → HfI4*", "steps": [{"step": "HfI4(g) → HfI4*", "values": "as above"}]}, "by_thermodynamics": {"about": "Each reactant's most favourable overall reaction by itself or with the film, whatever its rate, among the calculated solids and this network's gases, by rev-vdW-DF2's free energy at 300 °C.", "HfI4": "none", "SiH2Cl2": {"reaction": "2 HfSi(s) + SiH2Cl2(g) → 3/2 HfSi2(s) + 1/2 HfCl4(g) + H2(g)", "electronic energy, and free energy at 200, 300 and 400 °C with each gas at 1 bar, in eV": {"rev-vdW-DF2": [-0.73, -1.0, -1.05, -1.1], "r²SCAN+rVV10": [-0.57, -0.84, -0.89, -0.94], "optB88-vdW": [-0.7, -0.97, -1.02, -1.07], "RPBE": [-0.59, -0.87, -0.92, -0.97]}, "agreement": "The functionals agree on the sign at 300 °C, where they differ by up to 0.16 eV, or 16% of its mean size."}}, "decomposition_in_the_gas": {"method": "Single points in Gaussian bases in our DFT code, on PBE0-D3(BJ) structures, for the single steps that a search with the learned potential OrbMol-v2 found likeliest. Saddles have transition-state theory's rates, and bonds that break without one a ceiling, from rejoining at every collision. The rates are for 10 Pa of the vapour in 100 Pa of N2, and are forward ones alone, so less is lost where the products rejoin. Surfaces, chains and routes of several steps aren't counted, and can be far faster. Against 5 measured rates of silanes' and aluminium alkyls' eliminations at high pressure, the rates were off by a mean factor of 18.1 in ωB97M-V, 19.8 in PBE0-D3(BJ) and 86.0 in r²SCAN-D4. As free-energy barriers, in ωB97M-V, 8 differences between them of over 0.2 eV (0.68 on average) were 29% off, and 100% had the right sign. So ωB97M-V missed our pass mark (tenfold, with differences under 50% off and 85% right in sign). No transition metal's rate was checked, nor the slowing at low pressure. These rates aren't in the simulation.", "HfI4": {"fastest_at_400_°C": "HfI4 → HfI3 + I", "log10 of a ceiling on the calculated channels' forward rate per second at 200, 300 and 400 °C": {"ωB97M-V": [-20.1, -14.1, -10.0], "PBE0-D3(BJ)": [-21.8, -15.4, -11.1], "r²SCAN-D4": [-21.5, -15.2, -10.9], "ωB97M(2)": [-22.6, -16.1, -11.7], "CCSD(T)": [-22.4, -15.9, -11.5]}}, "SiH2Cl2": {"fastest_at_400_°C": "SiH2Cl2 → SiHCl + HCl", "log10 of the calculated channels' forward rate per second at 200, 300 and 400 °C": {"ωB97M-V": [-18.9, -13.3, -9.4], "PBE0-D3(BJ)": [-17.4, -12.1, -8.4], "r²SCAN-D4": [-18.2, -12.7, -8.9], "ωB97M(2)": [-19.7, -14.0, -10.0], "CCSD(T)": [-19.3, -13.6, -9.7]}}}}, "simulated_growth": {"about": "Simulated every 25 °C. Growth is the metal's atoms a nm² in the last cycle, and counts from 0.15. It's unlimited, as in chemical vapour deposition, if it's over 30 or if a dose of the precursor by itself still deposits over a quarter as much after 200 to 1,900 s of it, on the shared steps, which lack any traps or routes that this cycle's add. That deposit may then still be changing, by tenfold or more. What one reactant deposits otherwise is named at about that share, and etching is a net loss of the metal. Such rates assume an endless supply of gas. Self-limited growth needn't be saturated, since the cycle may clear the residues that stop a reactant by itself. A window is where growth is self-limited, the metal's share of the deposit is within 9 at.% of the film's, the precursor doesn't go on depositing with its residues, and no foreign solid is named. One is named only if it's favoured at the end of every dose (in unlimited growth, of the precursor's), among the elements and the incomplete set of compounds, nearly all binary, that were calculated. The face also has to hold over one atom a nm² of each of its foreign elements, even if only in whole ligands, so a solid may be favoured within a window too. Of several, the one that gains most for each of its atoms is named, though another may be more stable. All four functionals put every checked deposition from a halide, a carbonyl or RuO4 too far uphill, by about half of its enthalpy's mean size, so a lack of growth, or etching, may be false even where they agree.", "rev-vdW-DF2": {"°C": [100, 150, 200, 250, 300, 350, 400], "Hf in a cycle": [0, 0, 0, 0, 0, 0, 0], "Si in a cycle": [0, 0, 0, 0, 0, 0, 0], "Hf from the precursor alone": [0, 0, 0, 0, 0, 0, 0], "at_400_°C_where_the_cycles_give_no_growth": {"left_on_each_nm2": {"Si*": 15, "I*": 1.1, "HfI3*": 1.1, "HfI4*": 0.44}, "most_limiting_step": "HfI* → Hf* + I*, in the dose and purge of SiH2Cl2. Its barrier on the bare face is 0.97 eV. Made ten times faster both ways, it raises the growth a few cycles later from 0.00022 to 0.002, the most of 18 tried that pile up no residue. Over the last 20 of 200 more cycles the mean growth is 0.0013 with that haste, and 0.00021 without. It makes a bare adatom, which real growth may not need."}}, "r²SCAN+rVV10": {"°C": [100, 150, 200, 250, 300, 350, 400], "Hf in a cycle": [0, 0, 0, 0, 0, 0, 0], "Si in a cycle": [0, 0, 0, 0, 0, 0, 0], "Hf from the precursor alone": [0, 0, 0, 0, 0, 0, 0], "at_400_°C_where_the_cycles_give_no_growth": {"left_on_each_nm2": {"Si*": 15, "HfI3*": 0.94, "I*": 0.92, "HfI4*": 0.6}, "most_limiting_step": "The face is still slowly filling with I, of which the doses remove less than they bring."}}, "optB88-vdW": {"°C": [100, 150, 200, 250, 300, 350, 400], "Hf in a cycle": [0, 0, 0, 0, 0, 0, 0], "Si in a cycle": [0, 0, 0, 0, 0, 0, 0], "Hf from the precursor alone": [0, 0, 0, 0, 0, 0, 0], "at_400_°C_where_the_cycles_give_no_growth": {"left_on_each_nm2": {"Si*": 15, "I*": 0.99, "HfI3*": 0.95, "HfI4*": 0.56}, "most_limiting_step": "HfI* → Hf* + I*, in the dose and purge of SiH2Cl2. Its barrier on the bare face is 0.95 eV. Made ten times faster both ways, it raises the growth a few cycles later from 0.0003 to 0.0026, the most of 18 tried that pile up no residue. Over the last 20 of 200 more cycles the mean growth is 0.0018 with that haste, and 0.00028 without. It makes a bare adatom, which real growth may not need."}}, "RPBE": {"outcomes": {"50 to 500 °C": "no growth of HfSi", "525 to 625 °C": "self-limited growth, off the film's composition", "650 °C": "self-limited growth, off the film's composition; a dose converts or removes nearly all of the main solid within reach, so the amounts may depend on that assumed depth"}, "°C": [100, 150, 200, 250, 300, 350, 400], "Hf in a cycle": [0, 0, 0, 0, 0, 0, 0], "Si in a cycle": [0, 0, 0, 0, 0, 0, 0.0067], "Hf from the precursor alone": [0, 0, 0, 0, 0, 0, 0], "at_400_°C_where_the_cycles_give_no_growth": {"left_on_each_nm2": {"Si*": 15, "I*": 0.71}, "most_limiting_step": "H* + I* → HI*, in the dose and purge of SiH2Cl2. Its barrier on the bare face is 1.36 eV. Made ten times faster both ways, it raises the growth a few cycles later from 0.0033 to 0.0051, the most of 15 tried that pile up no residue. Over the last 20 of 200 more cycles the mean growth is 0.0063 with that haste, and 0.0033 without."}}, "rev-vdW-DF2, if every adsorbate crowds every other": {"50 to 650 °C": "no growth of HfSi"}, "rev-vdW-DF2, if a metal atom can join or leave the film with one halogen, as at a kink": {"50 to 425 °C": "no growth of HfSi", "450 to 575 °C": "self-limited growth, off the film's composition", "600 to 650 °C": "self-limited growth, off the film's composition; a dose converts or removes nearly all of the main solid within reach, so the amounts may depend on that assumed depth"}}, "one_simulated_cycle": {"about": "Cycle 11 of rev-vdW-DF2's simulation at 525 °C, on each nm². Only the largest amounts are given.", "doses": [{"dose": "HfI4", "gases_given_off_less_taken_up": {"SiI2(g)": 0.37, "HfI4(g)": -0.31, "I(g)": 0.14, "I2(g)": 0.023}, "left_after_its_purge": {"Si*": 15, "I*": 2.5, "HfI3*": 0.41, "HfI4*": 0.1}, "change_in_solids": {"HfSi(s)": 0.43, "HfSi2(s)": -0.4}}, {"dose": "SiH2Cl2", "gases_given_off_less_taken_up": {"SiH2Cl2(g)": -2.0, "HCl(g)": 1.6, "H2(g)": 1.1, "SiCl2(g)": 1.1, "HfI4(g)": 0.079, "SiHCl3(g)": 0.048, "HI(g)": 0.01}, "left_after_its_purge": {"Si*": 15, "I*": 3.0, "HfI3*": 0.21, "HfI4*": 0.054}, "change_in_solids": {"HfSi2(s)": 0.63, "HfSi(s)": -0.42}}]}, "simulated_window_up_to_400_°C": {"rev-vdW-DF2": "none", "r²SCAN+rVV10": "none", "optB88-vdW": "none", "RPBE": "none", "agreement": "No functional has one.", "rev-vdW-DF2, if every adsorbate crowds every other": "none", "rev-vdW-DF2, if the steps whose tops weren't found have no barrier": "none", "rev-vdW-DF2, if a metal atom can join or leave the film with one halogen, as at a kink": "none"}}